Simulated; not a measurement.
{"formula": "PdO2", "space_group": "P6_3mc", "property": "one free layer's structure and bands, and the energy to peel it off the crystal", "method": {"name": "r²SCAN+rVV10, with HSE06 for the gap that is marked so", "program": "dft", "known_error": "In our tests its exfoliation energies lay within the wide scatter of measurements for three crystals and 35% under the one measurement for a fourth, the gaps of 11 monolayers were on average a fifth narrower than tunnelling spectra give on a substrate (which itself narrows them), and the ionisation energies of three dichalcogenides were within 0.15 eV of the usual values on a substrate, so that with the narrow gaps their affinities came out 0.4 to 0.6 eV too large, while wide-gap BN's ionisation energy was 1.5 eV too small. Those tests were all without HSE06."}, "notes": ["Here k is in the reciprocal vectors of the layer's cell.", "The layer's values leave out spin–orbit coupling.", "The shortest contact between the crystal's layers is O–O.", "The layer was relaxed with about 14 Å of vacuum between its images, keeping its symmetry, and wasn't tested for distortions or unstable vibrations. Its cell is converged to about 0.3% by its stress, with any steps made between relaxations in fixed cells.", "The space group and the ground state are the bulk crystal's, as are the sizes of the errors in the later notes, though their warnings about the method hold for the layer too.", "The remaining notes are on the crystal's structure and ground state.", "In our tests on compounds of Rh, Ir, Pd, Pt or Au with oxygen or a halogen, the gap in r²SCAN+rVV10 was typically 30 to 50% narrower than HSE06's, which may itself be too wide."], "caution": "Some of these results are doubtful; see the notes after them.", "structure": {"free_layer": {"layer_group_in_its_standard_setting": "p-3m1", "cell": {"a": 3.036, "b": 3.036, "gamma": 120.0}, "columns": ["element", "x", "y", "height_Å"], "atoms": [["Pd", 0.0, 0.0, 0.0], ["O", 0.6667, 0.3333, -0.98], ["O", 0.3333, 0.6667, 0.98]], "relaxed_in": "r²SCAN+rVV10"}, "bulk_crystal": {"cell": {"a": 3.049, "c": 8.374}, "sites": [["Pd", "2b", "1/3", "2/3", 0], ["O", "2a", 0, 0, 0.1157], ["O", "2b", "1/3", "2/3", 0.3844]], "relaxed_in": "r²SCAN+rVV10", "starting_structure": "a calculated one from the Alexandria database"}}, "values": {"exfoliation_energy_meV_per_Å2": 26.5, "exfoliation_energy_meV_per_atom": 71, "layer_band_gap_eV": 1.78, "layer_gap_is_direct": false, "layer_least_direct_gap_eV": 2.2, "layer_valence_top_at": "a point near k = (0.06, 0.03)", "layer_conduction_bottom_at": "a point 0.6 of the way from Γ to M", "layer_band_gap_hse06_eV": 3.17, "layer_ionisation_energy_eV": 7.93, "layer_electron_affinity_eV": 6.15, "layer_magnetic_order": "none", "layer_thickness_between_outermost_nuclei_Å": 1.96, "layer_strain_when_freed_percent": -0.5, "layer_spacing_in_the_crystal_Å": 4.19, "shortest_contact_between_layers_Å": 2.86}, "ground_state": {"method": "r²SCAN+rVV10", "program": "dft", "energy_above_hull_meV_per_atom": 32, "magnetic_order": "none"}, "notes_on_the_results": {"notes": ["Where the edges lie is less sure than the gap, since other valleys may come close.", "In HSE06, by the DFT code, at the same positions and without spin–orbit coupling, the layer's gap is 3.17 eV, indirect by 0.38 eV. The crystal's gap in HSE06 is 2.59 eV.", "The remaining notes are on the crystal's structure and ground state.", "The crystal lies 32 meV per atom above another structure of this formula, one built by analogy with a form of PtO₂, in space group Pnnm."]}, "run_times": {"this_property": ["r²SCAN+rVV10 single point, 4 runs: from 4 s to 19 s (both of those: 6 atoms, 256 k-points) on 4 vCPUs (Intel Xeon), summing to 35 s.", "r²SCAN+rVV10 relaxation in a fixed cell, 3 runs (3 atoms, 64 k-points, cell with vacuum, 4 steps): 7 to 12 s each on 4 vCPUs (Intel Xeon), summing to 29 s.", "r²SCAN+rVV10 single point with band energies, 3 runs (3 atoms, 64 k-points, cell with vacuum): from 4 s (bands at 12 k-points) to 13 s (bands at 72 k-points) on 4 vCPUs (Intel Xeon), summing to 22 s.", "HSE06 single point with band energies, 2 runs: 16 s (3 atoms, 128 k-points, bands at 4 k-points, cell with vacuum) and 22 s (6 atoms, 324 k-points, bands at 5 k-points) on 16 vCPUs.", "Together these used 16 vCPU-minutes."]}}